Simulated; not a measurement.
{"film": "amorphous In–Hf–Zn oxide (In:Hf:Zn = 3:1:2)", "defect": "a proton", "series": "Protons in whole cells of amorphous oxides, from film to film", "method": "Plane-wave PAW DFT in our DFT code, at the one k-point (¼, ¼, ¼) and at the film's own fixed lattice. r²SCAN found the structures, with the middle of a smooth cutoff at 330 eV in the searches and then at 540 eV. HSE06, DD-PBE0 and HISS are single points at those structures, at 510 eV. DD-PBE0 has 1/ε∞ = 0.251 of exact exchange, by the film's calculated ε∞, and HISS is a double range-separated hybrid. An even number of electrons was relaxed without spin, and then tested for a lower magnetic state in r²SCAN, but not in the hybrids. \"HSE06, relaxed\" has each structure converged again in HSE06. The search alone was at the k-point (½, ½, ½). A site is named by the metals about its O in the perfect film. The proton was relaxed from three starts on every O, and from more on the lower ones, with no anneal of the film. The hydride was relaxed in holes throughout the cell, and again about the lowest. A minimum or a hop wasn't kept if its atoms that move over 0.5 Å are 20 or more, and form a chain across the cell, and so join their own images. A glass can relax for good when it's disturbed. So at low or limiting minima the defect was undone and the film relaxed, and any gain of over 0.05 eV was added back there, and at each minimum that is nearer to that film than to the first. That test can miss a gain, so a low site may still owe some of its depth to one. It can also find a gain that a form hadn't taken, which puts that form too high. At −1, H was also searched throughout the cell as a hydroxyl beside two electrons that metals trap, mostly by drawing two metals together as the O between them made way, or by making room for a lone pair on any Sn, Sb or Ge. That search was at (¼, ¼, ¼), and passed over any form whose undoing left the glass itself lower. Each such form has its own correction for images. It had no hops, so how fast it arises is unknown. The table's energies are r²SCAN single points at 540 eV on the search's structures. An O's lowest minimum may also be one that the search for hops came upon, and the low sites were searched hardest. The cell's lowest were relaxed again at 540 eV. A formation energy has the Fermi level at the same method's conduction edge, with the atoms at rest, counts O from ½O₂ and H from ½H₂, and has Kumagai and Oba's correction for a charge's images, as the mean over the cell's converged structures at that charge. The level is the Fermi level at which the lowest forms that were found at the two charges tie, wherever they lie in the cell. It's counted from that edge, so one in the gap is negative. Lengths, charges and harmonic wavenumbers are r²SCAN's. A metal counts as bonded to O and to H within 2.65 and 2.45 Å for In, 2.75 and 2.45 Å for Hf and 2.5 and 2.25 Å for Zn. A bond to O is broken or made if it passes that by 0.15 Å on both sides.", "film's_making": "The film is modelled by 6 cubic and periodic cells of 145 atoms, with no surface and no hydrogen of their own. They're fully oxidised (In at +3, Hf at +4, Zn at +2), so no cation dopes them, and they have no carriers. A learned potential cooled each from a melt, at 30 K/ps from 1,900 to 700 K, at no pressure. Its cations began mixed at random, and cells so small can't show whether they would separate. 1 more of this film's cells was dropped for beginning to crystallise. r²SCAN relaxed the cells to zero pressure, though a cube keeps a shear stress, mostly of 1 to 2 GPa, and aged them: it put a vacancy (neutral, and +2) or a proton at each O, or a hydride beside each metal atom, relaxed, undid that and relaxed again, and kept forms that were over 0.04 eV lower with no O–O or metal–metal bond. A wider search can still find lower ones. A sputtered or ALD film isn't made so, and its structure may differ.", "known_errors": "The following tests are of the same methods in amorphous In–Ga–Zn oxides, and not in this film. In six cells of different compositions, r²SCAN's search for the proton went on with more starts at every O and about 70% more hops, which lowered the lowest site in one, by 0.06 eV. An anneal by a learned potential, of 32 ps at up to 900 K, then led to a deeper site in two, by 0.12 and 0.18 eV (9 and 15% of the long-range barrier), or in all six, by up to 0.5, if changes that span the cell count. None of those cells was of lowered density. Some of a site's depth in a hybrid may be a gain of the film's that r²SCAN lacks. The remaining tests were of defects at single sites in such films. Forms in five compositions were relaxed again in cells eight times as large, in r²SCAN at the lower cutoff and with no new search. Some bare vacancies then gave their electrons to the band, and fell by 0.4 to 1.5 eV (30% of r²SCAN's gap or more), so the small cell can hold forms that a film wouldn't. They were all three neutral ones whose filled level lay within 0.3 eV of the conduction edge, three of 13 from there to 0.7, and seven of nine at +1 within 0.6, but none of 13 deeper forms. With electrons kept at the defect, 39 levels moved by 0.05 eV (root mean square; 4% of that gap), and 81 formation energies by 0.06, but 20 others, in which more than five atoms move over 0.5 Å, by 0.18 (15%). At the same structures, 16 r²SCAN levels differed in VASP by 0.04 eV, and 40 formation energies by 0.07 (root mean squares; 3 and 5% of the gap). From each method's conduction edge, 29 levels lay on average 0.57 eV higher in r²SCAN than in the RPA with G₀W₀'s edge, and 0.40 higher in HSE06 (19 and 14% of G₀W₀'s gap). DD-PBE0's and HISS's differed from the RPA's by 2 and 5% of it (root mean squares), though their gaps are 17% wider. Those tests were made before the hydroxyl was searched at −1. With about twice the starts its energy stayed within 0.05 eV at 17 of 24 sites, fell at six, by up to 0.3 eV (about 25% of r²SCAN's gap), and rose at one, by 0.4. A site then also starts from the whole cell's other minima, which lowered about one in eight, by a median of 0.3 eV and up to 1.2. Others may be missed by as much. In cells eight times as large, 20 forms with two electrons trapped beside one H were relaxed again too. Five of the nine whose filled level lay over r²SCAN's conduction edge or within 0.3 eV of it gave them to the band, but none of 11 deeper ones. With their electrons kept, their levels moved by 0.05 eV (root mean square; 3% of r²SCAN's gap). With the hydroxyl, 13 r²SCAN levels differed in VASP by 0.02 eV (2% of the gap), and 11 lay on average 0.57 eV over the RPA's, HSE06's 0.36 over, DD-PBE0's 0.04 under and HISS's 0.06 over (19, 12, 1 and 2% of G₀W₀'s gap). The correction for images puts its whole charge at the H, which by a model of two point charges lowers its level by about 0.02 eV.", "lab_check": "Nothing that this method gives for defects in this film has been checked against measurements. Against six measured amorphous oxides with Sn or Mg, HSE06's gaps were on average 31% too narrow, and HISS's and DD-PBE0's 12 and 15% off (root mean squares). What follows is of the same method in oxides of In, Ga and Zn alone. We found no measured thermodynamic level or formation energy of this defect in an amorphous film, so those and their trends with composition are unchecked. r²SCAN and HSE06 make H a shallow donor in crystalline ZnO, In₂O₃ and β-Ga₂O₃, as H or muonium is observed to be, while DD-PBE0 and HISS put its (+1/−1) level 0.3 eV under β-Ga₂O₃'s conduction edge. In dense amorphous InGaZnO₄ each method makes the lowest H⁺ stabler than the lowest H⁻ up to the conduction edge, in all eight cells, and in HSE06 no neutral atom was stable at any of 58 sites, as measured carriers and muons imply. A hydroxyl beside two trapped electrons, which was searched after that check, is stabler than the cell's lowest H⁺ at the edge in one of them in DD-PBE0 and HISS, and in none in r²SCAN or HSE06. With no bar set, H⁻'s filled level there (at the 50 or so sites where it stood out from the valence band) was on average 27% shallower in HSE06 than a measured state that grows with H but may be OH's, and 3 to 6% deeper in HISS and DD-PBE0. Five of hydrogen's harmonic wavenumbers in crystalline ZnO and In₂O₃ were 5.3% from measured ones in r²SCAN (root mean square, with the stretches' anharmonicity taken out), which just misses our bar of 5%. HSE06's gap of amorphous InGaZnO₄ is 21% under measured ones, and DD-PBE0's and HISS's are 8 to 9% over.", "cell": {"name": "cell 4", "atoms": "In30 Hf10 Zn20 O85", "side_Å": 12.27, "film's_density_g/cm³": 7.16, "defects_per_cm³": "5e+20"}, "table_in_r²SCAN": {"columns": "the O and its metals; and at its lowest minimum, H's distances to that O and to the next in Å, the furthest move of an atom of the film in Å, and the energy. Energies are in eV, over the table's lowest.", "rows": ["60 InHf2Zn 0.980 1.78 1.6 0.70", "61 Hf2Zn 1.005 1.66 0.5 1.15", "62 In2HfZn 0.972 2.33 0.3 1.00", "63 In3Zn 0.975 2.16 0.8 0.56", "64 In3Hf 0.972 2.35 0.2 0.48", "65 In3Zn 0.978 1.97 0.6 1.65", "66 HfZn2 0.969 2.28 1.0 0.70", "67 In3Zn 0.986 1.70 0.3 0.96", "68 In2Zn 1.044 1.47 0.5 0.66", "69 InHfZn2 0.985 1.80 0.6 0.95", "70 InHfZn 1.011 1.58 1.3 0.00", "72 InHfZn 0.972 2.26 0.3 0.04", "73 In4Hf 1.039 1.56 0.8 1.06", "74 In3Zn 0.997 1.69 0.5 0.38", "75 Hf2Zn 0.976 2.16 0.5 0.68", "76 In3Zn 0.972 2.06 1.0 1.29", "77 InHf2 0.993 1.68 1.0 0.87", "78 In3Zn 0.980 1.91 0.6 0.60", "79 In4 0.990 1.78 0.5 1.27", "80 Zn3 0.971 2.30 0.3 0.29", "81 In3Zn 0.974 2.33 1.0 1.15", "82 In2Zn2 0.977 2.15 0.5 1.09", "83 In3Hf 0.977 2.09 0.4 0.81", "84 In2Hf 1.033 1.50 0.6 0.89", "85 InHf2 0.976 1.88 0.4 0.89", "86 In3 0.968 2.29 0.2 0.55", "87 In2HfZn 0.970 2.15 1.1 0.91", "88 InHfZn2 1.003 1.60 0.7 0.65", "90 In3Hf 0.974 2.35 0.6 0.74", "91 InZn3 0.978 1.80 0.8 1.00", "92 In2Hf 1.005 1.76 0.4 1.06", "93 In3Hf 0.983 1.81 1.2 0.67", "94 InHfZn3 0.974 2.21 1.1 0.87", "95 In2Zn2 1.014 1.63 0.4 1.40", "96 InHfZn2 1.016 1.72 0.9 1.07", "97 In4 1.019 1.49 0.4 0.76", "98 In3Hf 1.005 1.74 0.5 1.09", "99 In3Zn 0.983 2.03 0.7 1.07", "100 In2Zn2 1.025 1.52 0.6 1.50", "101 In3 0.968 2.42 0.4 0.45", "102 InHfZn 1.020 1.56 0.8 0.39", "103 In2HfZn 1.017 1.62 0.8 0.63", "104 HfZn2 0.996 1.74 0.3 0.74", "105 In3Hf 0.976 2.00 0.8 0.95", "106 InHfZn2 1.003 1.67 0.9 0.94", "107 In2Zn 0.992 1.67 1.5 0.33", "108 InZn3 0.970 2.31 1.0 1.28", "109 In3Zn 0.988 1.89 0.5 0.98", "110 InHfZn 0.981 1.82 0.3 0.46", "111 Hf3Zn 1.019 1.59 0.8 0.87", "112 In3Hf 0.975 1.91 0.3 1.15", "113 In2Zn2 0.968 2.46 0.7 1.24", "114 In2Hf2 0.977 1.81 0.7 0.71", "115 InZn3 1.004 1.68 0.7 0.16", "116 In4 1.008 1.68 0.4 1.13", "117 In2Zn2 0.976 1.96 0.4 1.54", "118 Hf2Zn 0.971 1.98 0.3 0.08", "119 In2HfZn 1.042 1.42 2.4 0.60", "120 In4 0.993 1.73 0.4 1.32", "121 In2HfZn 0.976 2.03 0.3 1.14", "122 In3Hf 0.990 1.83 0.5 1.53", "123 In2Zn 1.078 1.40 1.2 0.16", "124 InHfZn 0.988 1.88 0.5 0.90", "125 Hf2 1.032 1.46 0.3 0.62", "126 In2Zn2 1.025 1.44 0.7 1.28", "127 InHf2Zn 1.002 1.73 0.4 1.13", "128 In2Zn 0.967 2.35 0.4 0.96", "129 In2HfZn 0.970 2.35 1.1 0.83", "130 In2Hf2 0.990 1.80 1.4 0.29", "131 In3Zn 1.003 1.59 0.3 1.21", "132 In2Hf 0.979 2.20 0.3 0.42", "133 In3Zn 0.989 1.74 0.9 0.62", "134 In3Zn 1.003 1.72 0.7 1.44", "135 InHfZn2 1.007 1.62 1.4 0.05", "136 InHfZn 0.992 1.63 1.0 0.78", "137 In3Zn 1.019 1.57 0.8 0.94", "138 InHfZn 0.975 2.03 0.3 1.10", "139 In2HfZn 1.031 1.51 0.9 0.82", "140 In4 0.999 1.77 0.6 0.85", "141 InHf2 0.976 1.92 0.5 0.91", "142 In2Zn2 0.977 2.08 1.2 0.79", "143 InHf3 0.987 1.86 1.4 1.29", "144 InHfZn2 1.011 1.62 1.5 0.31"], "mean_eV": 0.84, "standard_deviation_eV": 0.37, "mean_by_metals_eV": {"InHfZn": "0.52 at 7 sites", "In2Zn": "0.53 at 4 sites", "Hf2Zn": "0.64 at 3 sites", "InHfZn2": "0.66 at 6 sites", "In2Hf": "0.79 at 3 sites", "InZn3": "0.81 at 3 sites", "In2HfZn": "0.85 at 7 sites", "InHf2": "0.89 at 3 sites", "In3Hf": "0.93 at 8 sites", "In3Zn": "0.99 at 13 sites", "In4": "1.07 at 5 sites", "In2Zn2": "1.26 at 7 sites"}}, "O_on_which_no_minimum_was_kept": {"In3Zn": 1, "InHfZn2": 1}, "cell's_gap_eV": {"r²SCAN": 1.33, "HSE06": 2.31, "DD-PBE0": 3.03, "HISS": 3.18, "HSE06, relaxed": 2.39}, "lowest_at_charge_+1": [{"site": "O 70 (InHfZn)", "its_metals_in_the_perfect_film_(and_how_many_O_each_has)": "Zn at 2.00 Å (4 O), Hf at 2.02 Å (6 O), In at 2.08 Å (6 O)", "hydrogen_is": "a hydroxyl", "hydrogen": [{"nearest_O_Å": 1.01, "next_O_Å": 1.58, "between_those_O_Å": 2.59, "nearest_O's_metals": "In at 2.12 Å (5 O), Zn at 2.27 Å (5 O), Hf at 2.33 Å (6 O)", "Bader_charge_e": 0.61}], "H's_wavenumbers_cm⁻¹": [2814, 1287, 1051], "film's_change": {"furthest_move": "O by 1.26 Å", "move_over_0.5_Å": "9 O, 2 Zn and 1 In", "bonds_broken": "2 In–O, 1 Hf–O and 7 Zn–O", "bonds_made": "2 In–O and 6 Zn–O"}, "atoms_within_3.5_Å_xyz": "H 0.00 0.00 0.00; O -0.94 -0.06 -0.36; O 1.48 0.35 0.46; In -1.95 -1.35 0.98; Zn 2.33 -1.00 -0.65; In 1.36 2.10 -0.79; Zn -1.72 1.98 0.24; O 1.04 -1.04 -2.24; Hf -0.71 -0.05 -2.68; O -0.69 -0.86 2.68; O -0.59 1.92 -2.10; In 1.40 -0.22 2.54; O 0.00 2.93 0.49; O 1.72 -2.92 -0.60", "formation_energy_eV": {"r²SCAN": -0.98, "HSE06": -0.7, "DD-PBE0": -0.38, "HISS": -0.12, "HSE06, relaxed": -0.66}}, {"site": "O 70 (InHfZn)", "its_metals_in_the_perfect_film_(and_how_many_O_each_has)": "Zn at 2.00 Å (4 O), Hf at 2.02 Å (6 O), In at 2.08 Å (6 O)", "hydrogen_is": "a hydroxyl", "hydrogen": [{"nearest_O_Å": 1.01, "next_O_Å": 1.58, "between_those_O_Å": 2.58, "nearest_O's_metals": "In at 2.12 Å (5 O), Zn at 2.29 Å (5 O), Hf at 2.32 Å (6 O)", "Bader_charge_e": 0.62}], "H's_wavenumbers_cm⁻¹": [2818, 1287, 1044], "film's_change": {"furthest_move": "O by 1.24 Å", "move_over_0.5_Å": "8 O, 1 Zn and 1 In", "bonds_broken": "2 In–O, 1 Hf–O and 6 Zn–O", "bonds_made": "1 In–O and 5 Zn–O"}, "atoms_within_3.5_Å_xyz": "H 0.00 0.00 0.00; O -0.94 -0.06 -0.36; O 1.47 0.36 0.46; In -1.96 -1.34 0.99; In 1.36 2.11 -0.78; Zn 2.36 -0.97 -0.65; Zn -1.71 2.01 0.26; O 1.05 -1.03 -2.24; Hf -0.71 -0.03 -2.67; O -0.60 1.93 -2.07; In 1.39 -0.22 2.54; O -0.70 -0.84 2.69; O 0.00 2.97 0.48; O 1.73 -2.90 -0.59", "formation_energy_eV": {"r²SCAN": -0.97, "HSE06": -0.73, "DD-PBE0": -0.41, "HISS": -0.21, "HSE06, relaxed": -0.68}}, {"site": "O 72 (InHfZn)", "its_metals_in_the_perfect_film_(and_how_many_O_each_has)": "Zn at 1.87 Å (4 O), Hf at 2.07 Å (7 O), In at 2.19 Å (6 O)", "hydrogen_is": "a hydroxyl", "hydrogen": [{"nearest_O_Å": 0.972, "next_O_Å": 2.27, "between_those_O_Å": 3.21, "nearest_O's_metals": "Zn at 1.96 Å (5 O), Hf at 2.25 Å (7 O), In at 2.46 Å (6 O)", "Bader_charge_e": 0.6}], "H's_wavenumbers_cm⁻¹": [3619, 907, 713], "film's_change": {"furthest_move": "O by 0.31 Å", "bonds_broken": "1 Zn–O", "bonds_made": "1 Zn–O"}, "atoms_within_3.5_Å_xyz": "H 0.00 0.00 0.00; O 0.00 -0.88 0.41; O 0.57 1.93 -1.05; Zn -1.70 -1.85 0.37; In 2.47 1.28 -0.35; Hf 0.45 -0.92 2.61; O -0.12 1.06 2.60; O 2.34 0.36 1.54; O 2.41 -0.61 -1.45; In 1.95 -2.27 -0.15; In 0.88 -1.35 -2.88; Zn -1.81 1.91 2.12; O -0.13 0.34 -3.37; O 0.63 -3.00 -1.57; O -1.90 -1.60 2.41; O -3.41 -0.58 0.28", "formation_energy_eV": {"r²SCAN": -0.94, "HSE06": -0.78, "DD-PBE0": -0.47, "HISS": -0.48, "HSE06, relaxed": -0.74}}, {"site": "O 118 (Hf2Zn)", "its_metals_in_the_perfect_film_(and_how_many_O_each_has)": "Zn at 1.89 Å (4 O), Hf at 2.03 Å (7 O), Hf at 2.20 Å (7 O)", "hydrogen_is": "a hydroxyl", "hydrogen": [{"nearest_O_Å": 0.971, "next_O_Å": 1.98, "between_those_O_Å": 2.87, "nearest_O's_metals": "Zn at 1.97 Å (4 O), Hf at 2.23 Å (7 O), Hf at 2.47 Å (7 O)", "Bader_charge_e": 0.59}], "H's_wavenumbers_cm⁻¹": [3603, 1003, 794], "film's_change": {"furthest_move": "O by 0.33 Å", "bonds_broken": "1 Zn–O", "bonds_made": "1 Zn–O"}, "atoms_within_3.5_Å_xyz": "H 0.00 0.00 0.00; O -0.79 0.19 0.54; O 1.80 -0.76 -0.24; O -0.36 1.01 -1.76; Zn -0.51 -0.97 2.10; O -0.97 -1.83 -1.35; In 1.90 1.11 -1.37; O 1.07 2.37 0.14; Hf -2.45 -0.39 -0.83; Hf -1.00 2.48 -0.36; In 0.44 -2.67 -0.16; O 1.36 -0.98 2.73; Zn 1.00 2.22 2.18; O -2.84 1.59 -0.56; O -2.80 -1.72 0.74; O -1.15 2.63 1.80; O -0.10 -2.94 1.85; In 3.07 -0.46 1.62", "formation_energy_eV": {"r²SCAN": -0.9, "HSE06": -0.76, "DD-PBE0": -0.44, "HISS": -0.49, "HSE06, relaxed": -0.71}}], "lowest_H⁻_at_charge_−1,_from_141_starts": [{"hydrogen_is": "H on metal", "hydrogen": [{"nearest_O_Å": 2.736, "its_metals": "Zn at 1.64 Å (3 O), In at 1.94 Å (4 O)", "Bader_charge_e": -0.47}], "H's_wavenumbers_cm⁻¹": [1633, 811, 635], "film's_change": {"furthest_move": "O by 1.18 Å", "move_over_0.5_Å": "3 O and 1 Zn", "bonds_broken": "1 In–O and 3 Zn–O", "bonds_made": "1 In–O and 2 Zn–O"}, "atoms_within_3.5_Å_xyz": "H 0.00 0.00 0.00; Zn -1.51 -0.65 -0.07; In 0.75 1.72 0.49; O 0.07 1.16 2.48; O 2.43 1.17 -0.56; O -0.32 2.46 -1.26; In 2.52 -0.82 -0.98; O -1.40 -2.56 0.04; O -1.15 -0.88 -2.57; O -2.55 -0.21 1.71; O 2.56 -0.30 1.73; O 1.44 -0.20 -2.81; Zn 0.35 -2.99 0.98; In -0.29 1.13 -2.94; O 1.71 -2.64 -0.47; O -3.09 0.27 -0.82; O -0.09 -1.92 2.61; Hf 1.22 -0.39 3.14; Zn -1.89 1.36 2.60", "formation_energy_eV": {"r²SCAN": 0.31, "HSE06": 0.24, "DD-PBE0": -0.09, "HISS": -0.12, "HSE06, relaxed": 0.21}}, {"hydrogen_is": "H on metal", "hydrogen": [{"nearest_O_Å": 2.591, "its_metals": "Zn at 1.70 Å (4 O), Zn at 1.74 Å (4 O)", "Bader_charge_e": -0.48}], "H's_wavenumbers_cm⁻¹": [1423, 1077, 528], "film's_change": {"furthest_move": "O by 2.40 Å", "move_over_0.5_Å": "4 O", "bonds_broken": "1 In–O and 4 Zn–O", "bonds_made": "2 In–O and 1 Zn–O"}, "atoms_within_3.5_Å_xyz": "H 0.00 0.00 0.00; Zn 0.14 1.69 0.11; Zn 0.06 -0.48 -1.68; Zn 2.16 -0.47 1.33; O -0.66 -2.27 -1.07; In -0.84 -2.44 1.02; O 1.27 -2.21 1.20; O 0.39 1.54 -2.33; O 1.99 1.93 0.57; Zn -0.50 0.58 2.85; O -0.94 2.15 1.93; O -1.49 2.65 -0.55; O -1.55 -1.03 2.48; O -1.76 -0.19 -2.58; O 1.43 0.39 2.94; O -3.34 0.23 0.12; O 1.56 -1.04 -2.88; O 3.44 -0.40 -0.23", "formation_energy_eV": {"r²SCAN": 0.37, "HSE06": 0.3, "DD-PBE0": -0.04, "HISS": -0.07, "HSE06, relaxed": 0.25}}], "level_(+1/−1)_with_H⁻_alone_at_−1,_from_the_conduction_edge_eV": {"r²SCAN": 0.65, "HSE06": 0.51, "DD-PBE0": 0.19, "HISS": 0.19, "HSE06, relaxed": 0.47}, "methods_agree_on_its_sign": true, "lowest_hydroxyls_beside_two_trapped_electrons_at_charge_−1,_from_280_starts": [{"hydrogen_is": "a hydroxyl", "hydrogen": [{"nearest_O_Å": 0.992, "next_O_Å": 1.72, "between_those_O_Å": 2.69, "nearest_O's_metals": "In at 2.15 Å (5 O), In at 2.20 Å (5 O), Hf at 2.33 Å (7 O)", "Bader_charge_e": 0.61}], "trapped_electrons": {"of_the_highest_filled_level": "In with 3 O has 33% (and gains 0.94 e), In with 5 O has 7% (and gains 0.13 e)", "closest_of_those_metals": "In–In at 3.34 Å, against 3.73 in the perfect film"}, "H's_wavenumbers_cm⁻¹": [3142, 1123, 994], "film's_change": {"furthest_move": "O by 2.40 Å", "move_over_0.5_Å": "4 O", "bonds_broken": "3 In–O, 1 Hf–O and 4 Zn–O", "bonds_made": "2 In–O and 3 Zn–O"}, "atoms_within_3.5_Å_xyz": "H 0.00 0.00 0.00; O 0.15 0.96 -0.22; O -0.61 -1.59 0.24; O -0.89 0.30 2.11; In 2.28 1.08 0.27; Hf -2.36 -0.48 0.88; In -0.71 -1.71 -1.84; O 2.13 -0.79 1.39; O -2.45 -0.51 -1.17; In -0.37 1.85 -2.11; Hf -0.82 2.32 1.40; In 0.67 -2.56 1.48; O -0.29 0.01 -3.11; O -2.62 1.57 0.78; O 1.26 2.25 1.86", "formation_energy_eV": {"r²SCAN": 0.13, "HSE06": -0.03, "DD-PBE0": -0.36, "HISS": -0.24, "HSE06, relaxed": -0.06}, "notes": ["It came from the search at a single site, whose runs are in that one's record.", "The film doesn't go back once this form is undone, but in r²SCAN stays 1.60 eV over where it began, which could hide a gain of its own."]}, {"hydrogen_is": "a hydroxyl", "hydrogen": [{"nearest_O_Å": 0.978, "next_O_Å": 1.8, "between_those_O_Å": 2.74, "nearest_O's_metals": "Zn at 2.00 Å (5 O), In at 2.18 Å (4 O), In at 2.35 Å (6 O)", "Bader_charge_e": 0.59}], "trapped_electrons": {"of_the_highest_filled_level": "In with 4 O has 19% (and gains 0.60 e), In with 4 O has 18% (and gains 0.52 e)", "closest_of_those_metals": "In–In at 2.66 Å, against 3.45 in the perfect film"}, "H's_wavenumbers_cm⁻¹": [3419, 1034, 816], "film's_change": {"furthest_move": "O by 1.43 Å", "move_over_0.5_Å": "4 O, 1 Zn and 2 In", "bonds_broken": "3 In–O, 1 Hf–O and 2 Zn–O", "bonds_made": "2 In–O and 1 Zn–O"}, "atoms_within_3.5_Å_xyz": "H 0.00 0.00 0.00; O 0.25 0.18 0.93; O -0.80 -0.68 -1.46; Zn -0.58 -2.31 -0.14; O -1.04 2.07 -0.75; Zn 2.22 -0.10 1.16; Zn -0.09 1.18 -2.23; In -2.47 0.34 -0.70; In -1.28 -0.29 2.41; In 0.14 2.51 1.17; O 1.32 -2.62 -0.51; O 2.13 2.14 0.52; O -1.06 -2.31 1.73; In 1.98 -1.33 -2.07; O 3.07 -0.48 -0.55; O 1.77 0.94 -2.58; O -3.10 0.08 1.26; O -1.58 1.95 2.22", "formation_energy_eV": {"r²SCAN": 0.22, "HSE06": 0.06, "DD-PBE0": -0.26, "HISS": -0.16, "HSE06, relaxed": 0.04}, "notes": ["The film doesn't go back once this form is undone, but in r²SCAN stays 0.52 eV over where it began, which could hide a gain of its own."]}, {"hydrogen_is": "a hydroxyl", "hydrogen": [{"nearest_O_Å": 0.979, "next_O_Å": 1.81, "between_those_O_Å": 2.67, "nearest_O's_metals": "Zn at 2.22 Å (4 O), In at 2.24 Å (5 O), In at 2.24 Å (5 O)", "Bader_charge_e": 0.59}], "trapped_electrons": {"of_the_highest_filled_level": "In with 4 O has 25% (and gains 0.76 e), In with 5 O has 13% (and gains 0.33 e)", "closest_of_those_metals": "In–In at 3.09 Å, against 3.58 in the perfect film"}, "H's_wavenumbers_cm⁻¹": [3434, 992, 810], "film's_change": {"furthest_move": "O by 3.03 Å", "move_over_0.5_Å": "2 O and 1 Zn", "bonds_broken": "2 In–O, 1 Hf–O and 1 Zn–O", "bonds_made": "1 In–O, 1 Hf–O and 1 Zn–O"}, "atoms_within_3.5_Å_xyz": "H 0.00 0.00 0.00; O 0.59 0.70 0.35; O -0.36 -1.04 -1.44; O 0.33 -1.78 1.53; In 0.65 1.80 -1.60; In 0.99 -2.33 -0.48; Zn 1.35 -0.24 2.21; Zn -1.44 -0.96 2.01; O -2.64 -0.76 0.51; In -0.42 2.32 1.52; O -0.42 0.67 2.86; Hf -2.25 -1.75 -1.30; O 2.46 -1.25 -1.55; O 0.66 3.33 -0.02; In -2.44 1.72 -1.70", "formation_energy_eV": {"r²SCAN": 0.28, "HSE06": 0.01, "DD-PBE0": -0.31, "HISS": -0.21, "HSE06, relaxed": -0.02}, "notes": ["The film doesn't go back once this form is undone, but in r²SCAN stays 1.20 eV over where it began, which could hide a gain of its own."]}, {"hydrogen_is": "a hydroxyl", "hydrogen": [{"nearest_O_Å": 0.975, "next_O_Å": 1.87, "between_those_O_Å": 2.82, "nearest_O's_metals": "Zn at 2.00 Å (5 O), In at 2.20 Å (5 O), In at 2.33 Å (5 O)", "Bader_charge_e": 0.57}], "trapped_electrons": {"of_the_highest_filled_level": "In with 3 O has 23% (and gains 0.74 e), In with 5 O has 13% (and gains 0.33 e)", "closest_of_those_metals": "In–In at 2.85 Å, against 3.48 in the perfect film"}, "H's_wavenumbers_cm⁻¹": [3482, 998, 844], "film's_change": {"furthest_move": "O by 2.86 Å", "move_over_0.5_Å": "8 O, 2 In and 1 Zn", "bonds_broken": "4 In–O and 5 Zn–O", "bonds_made": "3 In–O and 4 Zn–O"}, "atoms_within_3.5_Å_xyz": "H 0.00 0.00 0.00; O -0.01 0.50 -0.84; O -0.45 -0.89 1.58; Zn -1.94 0.06 -1.13; Zn -0.20 -2.35 0.33; O 2.22 0.56 0.96; Hf 0.83 0.47 2.32; O -1.64 -1.84 -0.90; O -0.21 2.11 1.61; In 0.50 2.60 -0.41; In 1.99 0.00 -1.93; O -2.88 0.63 0.74; Zn -2.40 -0.94 1.70; O 2.21 2.01 -1.41; Zn -2.20 2.17 1.64", "formation_energy_eV": {"r²SCAN": 0.39, "HSE06": 0.17, "DD-PBE0": -0.16, "HISS": -0.09, "HSE06, relaxed": 0.13}, "notes": ["The film doesn't go back once this form is undone, but in r²SCAN stays 1.71 eV over where it began, which could hide a gain of its own."]}], "that_level_with_the_lower_of_H⁻_and_a_hydroxyl_beside_two_trapped_electrons_eV": {"r²SCAN": 0.56, "HSE06": 0.38, "DD-PBE0": 0.06, "HISS": 0.12, "HSE06, relaxed": 0.34}, "methods_agree_on_that_one's_sign": true, "notes": ["The defect was undone at 41 minima of charge +1, and the film gained under 0.05 eV at each."], "run_times": ["rough r²SCAN relaxations of a search, in our DFT code, 144 runs (145 to 146 atoms): 78 to 4,089 s each on 4 vCPUs (AMD EPYC, Intel Xeon).", "r²SCAN single points at the search's sites, with the search for lower states, in our DFT code, 4 runs (146 atoms): 79 to 209 s each on one H100.", "r²SCAN relaxation and single point, in our DFT code, 16 runs (145 to 146 atoms): 241 to 752 s each on 8 vCPUs (AMD EPYC, Intel Xeon).", "single points in HSE06, DD-PBE0, HISS, with the search for lower states, in our DFT code, 22 runs (145 to 146 atoms): 41 to 102 s each on one H100.", "HSE06 relaxation and single point, in our DFT code, 13 runs (145 to 146 atoms): 23 to 42 s each on one H100.", "single points in r²SCAN, HSE06, DD-PBE0, HISS, with the search for lower states, in our DFT code (145 atoms): 110 s on one H100.", "single points in HSE06, with the search for lower states, in our DFT code (145 atoms): 35 s on one H100.", "the whole cell's rough r²SCAN force constants, by finite differences, in our DFT code, 16 runs (146 atoms): 112 to 166 s each on one H100.", "r²SCAN saddle search and single point, in our DFT code, 9 runs (146 atoms): 244 to 1,015 s each on 8 vCPUs (AMD EPYC, Intel Xeon).", "HSE06 saddle search and single point, in our DFT code, 9 runs (146 atoms): 32 to 57 s each on one H100.", "the molecule H₂ in each method, in our DFT code (2 atoms): 128 s on 8 vCPUs (AMD EPYC).", "r²SCAN force constants by finite differences, in our DFT code, 12 runs (146 atoms): 321 to 1,081 s each on 8 vCPUs (AMD EPYC, Intel Xeon)."]}